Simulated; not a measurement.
{"formula": "Ca2Zn5Si", "space_group": "Cmcm", "property": "relaxed structure and formation energy", "method": {"name": "r²SCAN", "program": "dft", "known_error": "On alloys and other crystals with few anions or none in our tests, it missed measured formation enthalpies by 0.05 eV per atom and volumes by 1.5% on average. Its competing phases and elements may have used any of our builds. Put on one zero, their energies agreed within 0.13 meV per atom in nine of ten, but about one magnetic run in fifty ended in another state."}, "notes": ["A learned potential took the relaxation's first steps, and DFT finished it. No distortion of lower symmetry was looked for, except any that an order of spins or orbitals brings, so the crystal may be unstable against one.", "The hull is built from a list of measured and predicted phases of these elements, in the same method. Most of those were relaxed by a learned potential and then loosely by DFT, which in a few left the potential's cell as it was.", "The states at the Fermi level are averaged over about 0.1 eV.", "A label such as Ca1 counts that element's sites, in the structure's order.", "The formation energy is relative to fcc Ca, hcp Zn and diamond Si.", "Our list of phases has no other structure of this formula, so none was compared."], "structure": {"cell": {"a": 4.382, "b": 15.732, "c": 8.804}, "sites": [["Ca", "4a", 0, 0, 0], ["Ca", "4c", 0, 0.199, 0.25], ["Zn", "4c", 0, 0.4029, 0.25], ["Zn", "8f", 0, 0.1862, 0.6085], ["Zn", "8f", 0, 0.3506, 0.5223], ["Si", "4c", 0, 0.5583, 0.25]], "relaxed_in": "r²SCAN", "before_relaxation": {"source": "a calculated one from the Alexandria database", "space_group": "Cmcm", "cell": {"a": 4.41, "b": 15.981, "c": 8.884}, "sites": [["Ca", "4a", 0, 0, 0], ["Ca", "4c", 0, 0.1974, 0.25], ["Zn", "4c", 0, 0.4027, 0.25], ["Zn", "8f", 0, 0.1878, 0.6076], ["Zn", "8f", 0, 0.3523, 0.5245], ["Si", "4c", 0, 0.5559, 0.25]]}}, "values": {"formation_energy_eV_per_atom": -0.327, "energy_above_hull_meV_per_atom": 43, "cohesive_energy_eV_per_atom": 2.35, "band_gap_eV": 0.0, "states_at_fermi_level_per_eV_per_atom": 0.52, "unenhanced_sommerfeld_coefficient_mJ_per_K2_per_mol_of_atoms": 1.24, "density_g_per_cm3": 4.76, "volume_Å3_per_atom": 18.97, "magnetic_order": "none", "dimensions_of_bonding": 3, "is_polar": false, "nearest_neighbours_Å": {"Zn–Si": 2.44, "Zn–Zn": 2.49, "Ca–Zn": 3.07}, "neighbours": {"Ca1": "10 Zn (2 at 3.08, 4 at 3.22 and 4 at 3.46 Å) and 4 Si at 3.24 Å", "Ca2": "13 Zn at 3.07 to 3.38 Å and 2 Si at 3.11 Å", "Zn1": "1 Si at 2.44 Å, 6 Zn (2 at 2.53 and 4 at 2.88 Å) and 5 Ca (1 at 3.21 and 4 at 3.46 Å)", "Zn2": "6 Zn at 2.49 to 2.88 Å and 4 Ca (1 at 3.08, 2 at 3.10 and 1 at 3.16 Å)", "Zn3": "1 Si at 2.46 Å, 4 Zn (1 at 2.53, 2 at 2.54 and 1 at 2.70 Å) and 5 Ca (2 at 3.07, 2 at 3.22 and 1 at 3.38 Å)", "Si": "3 Zn (1 at 2.44 and 2 at 2.46 Å) and 6 Ca (2 at 3.11 and 4 at 3.24 Å)"}, "shortest_distances_of_other_pairs_Å": {"Ca–Ca": 3.83}, "lowest_mixture_of_other_formulas": [{"formula": "CaZn5", "space_group": "P6/mmm", "share_of_atoms": 0.5, "formation_energy_eV_per_atom": -0.263, "structure_is_from": "the Materials Project"}, {"formula": "CaZnSi", "space_group": "P6_3/mmc", "share_of_atoms": 0.375, "formation_energy_eV_per_atom": -0.53, "structure_is_from": "the Materials Project"}, {"formula": "CaZn2", "space_group": "Imma", "share_of_atoms": 0.125, "formation_energy_eV_per_atom": -0.318, "structure_is_from": "the Materials Project"}], "energy_above_that_mixture_meV_per_atom": 43}, "notes_on_the_results": {"notes": ["The relaxed crystal is itself among the listed phases, one from Alexandria.", "No lower state came from starting with parallel spins."]}, "run_times": {"relaxation_and_ground_state": ["The learned potential PET-MAD, first guess at the structure, which DFT may not use (16 atoms): 9 s on 4 vCPUs (Intel Xeon).", "r²SCAN single point, 2 runs (16 atoms): 13 s (120 k-points, light settings) and 30 s (40 k-points, spin-polarised) on 4 vCPUs (AMD EPYC).", "r²SCAN single point, 3 runs (16 atoms): from 9 s (120 k-points, spin-polarised, light settings) to 14 s (288 k-points) on 16 vCPUs (AMD EPYC), summing to 34 s.", "r²SCAN relaxation, 2 runs (16 atoms): 16 s (144 k-points, 5 steps) and 18 s (288 k-points, 3 steps) on 16 vCPUs (AMD EPYC).", "r²SCAN single point with band energies (16 atoms, 160 k-points, bands at 166 k-points): 25 s on 16 vCPUs (AMD EPYC).", "Together these used 28 vCPU-minutes."]}}